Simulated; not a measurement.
{"series": "Dopants on 12.5% of the Sr sites of cubic SrTiO₃ (2.1×10²¹ cm⁻³)", "what_changes": "the dopant", "about": "These values are gathered from the members' own records, and the series may have further members that aren't given here. A pair of members is compared in the methods that have both. The methods disagree on it if two put it in opposite orders, each by more than any stated margin, and it's otherwise too close to tell if one is within that margin. Signs are counted likewise. A percentage is null where the mean size is within the margin. Agreement between methods doesn't show that they're right.", "quantities": [{"quantity": "free electrons for each dopant, with holes negative", "methods_and_checks": ["Plane-wave PAW calculations in VASP 6.6.1 (our patched build) of ordered supercells with the undoped lattice, on r²SCAN's structures (with rVV10 in a layered host), with no spin–orbit coupling. Our own script unfolds their bands onto the host's."], "members": [{"member": "Y", "note": "Some starts went lower by distorting the host throughout the cell, and those forms weren't taken.", "HSE06": 1.0, "r²SCAN": 1.0, "TASK": 1.0, "LAK": 1.0}, {"member": "La", "note": "Some starts went lower by distorting the host throughout the cell, and those forms weren't taken.", "HSE06": 1.0, "r²SCAN": 1.0, "TASK": 1.0, "LAK": 1.0}], "agreement": {"margin": 0.15, "all methods": {"on_each_member's_sign": {"agree": 2, "disagree": 0}, "on_each_pair's_order": {"agree": 0, "disagree": 0, "too_close_to_tell": 1}}, "r²SCAN against HSE06": {"on_each_member's_sign": {"agree": 2, "disagree": 0}, "on_each_pair's_order": {"agree": 0, "disagree": 0, "too_close_to_tell": 1}, "mean_difference": 0.0, "mean_absolute_difference_as_percent_of_the_mean_size": 0.0, "mean_absolute_difference_in_changes_between_members_as_percent_of_their_mean_size": null}, "TASK against HSE06": {"on_each_member's_sign": {"agree": 2, "disagree": 0}, "on_each_pair's_order": {"agree": 0, "disagree": 0, "too_close_to_tell": 1}, "mean_difference": 0.0, "mean_absolute_difference_as_percent_of_the_mean_size": 0.0, "mean_absolute_difference_in_changes_between_members_as_percent_of_their_mean_size": null}, "LAK against HSE06": {"on_each_member's_sign": {"agree": 2, "disagree": 0}, "on_each_pair's_order": {"agree": 0, "disagree": 0, "too_close_to_tell": 1}, "mean_difference": 0.0, "mean_absolute_difference_as_percent_of_the_mean_size": 0.0, "mean_absolute_difference_in_changes_between_members_as_percent_of_their_mean_size": null}}}, {"quantity": "the change in the gap between the host's band edges, at the undoped lattice, in eV", "methods_and_checks": ["Plane-wave PAW calculations in VASP 6.6.1 (our patched build) of ordered supercells with the undoped lattice, on r²SCAN's structures (with rVV10 in a layered host), with no spin–orbit coupling. Our own script unfolds their bands onto the host's. None of these functionals has the carriers' dynamical screening, which narrows a real doped crystal's gap, and only the hybrid has part of their exchange. The gap's narrowing by carriers missed our check: for Si in β-Ga₂O₃ and Zn in GaAs, HSE06 gave only about 12% of that inferred from measurements, and the meta-GGAs about 5%. For 11 isovalent dopants in tetrahedral hosts and In₂O₃, HSE06's change of gap, with the lattice free, always had the measured sign, and a median error of 0.02 eV, or 18% (15 to 34% in the meta-GGAs). It missed our check on the differences between one host's dopants. The array's shape matters. For 147 dopants in two shapes of cell, scaled to one concentration, r²SCAN's change of gap differed by a median of 0.012 eV (28% of it), and for one in ten by over 0.04 eV, or more than its own size. The edges are the host's own, at R and at Γ, and each is the mean of any states that the dopant splits, at one k-point of the cell. Its own states, a split-off one or another valley may lie further into the gap."], "members": [{"member": "Y", "note": "Some starts went lower by distorting the host throughout the cell, and those forms weren't taken.", "HSE06": 0.148, "r²SCAN": 0.203, "TASK": 0.234, "LAK": 0.206}, {"member": "La", "note": "Some starts went lower by distorting the host throughout the cell, and those forms weren't taken.", "HSE06": 0.173, "r²SCAN": 0.229, "TASK": 0.258, "LAK": 0.232}], "agreement": {"margin": 0.01, "all methods": {"on_each_member's_sign": {"agree": 2, "disagree": 0}, "on_each_pair's_order": {"agree": 1, "disagree": 0}}, "r²SCAN against HSE06": {"on_each_member's_sign": {"agree": 2, "disagree": 0}, "on_each_pair's_order": {"agree": 1, "disagree": 0}, "mean_difference": 0.0555, "mean_absolute_difference_as_percent_of_the_mean_size": 34.6, "mean_absolute_difference_in_changes_between_members_as_percent_of_their_mean_size": 4.0}, "TASK against HSE06": {"on_each_member's_sign": {"agree": 2, "disagree": 0}, "on_each_pair's_order": {"agree": 1, "disagree": 0}, "mean_difference": 0.0855, "mean_absolute_difference_as_percent_of_the_mean_size": 53.3, "mean_absolute_difference_in_changes_between_members_as_percent_of_their_mean_size": 4.0}, "LAK against HSE06": {"on_each_member's_sign": {"agree": 2, "disagree": 0}, "on_each_pair's_order": {"agree": 1, "disagree": 0}, "mean_difference": 0.0585, "mean_absolute_difference_as_percent_of_the_mean_size": 36.4, "mean_absolute_difference_in_changes_between_members_as_percent_of_their_mean_size": 4.0}}}, {"quantity": "the change in the gap once the lattice is free, in eV", "methods_and_checks": ["Plane-wave PAW calculations in VASP 6.6.1 (our patched build) of ordered supercells with the undoped lattice, on r²SCAN's structures (with rVV10 in a layered host), with no spin–orbit coupling. Our own script unfolds their bands onto the host's. None of these functionals has the carriers' dynamical screening, which narrows a real doped crystal's gap, and only the hybrid has part of their exchange. The gap's narrowing by carriers missed our check: for Si in β-Ga₂O₃ and Zn in GaAs, HSE06 gave only about 12% of that inferred from measurements, and the meta-GGAs about 5%. For 11 isovalent dopants in tetrahedral hosts and In₂O₃, HSE06's change of gap, with the lattice free, always had the measured sign, and a median error of 0.02 eV, or 18% (15 to 34% in the meta-GGAs). It missed our check on the differences between one host's dopants. The array's shape matters. For 147 dopants in two shapes of cell, scaled to one concentration, r²SCAN's change of gap differed by a median of 0.012 eV (28% of it), and for one in ten by over 0.04 eV, or more than its own size. The edges are the host's own, at R and at Γ, and each is the mean of any states that the dopant splits, at one k-point of the cell. Its own states, a split-off one or another valley may lie further into the gap. To that is added the undoped host's change of gap, in r²SCAN, under the strain that would free the doped cell."], "members": [{"member": "Y", "note": "Some starts went lower by distorting the host throughout the cell, and those forms weren't taken.", "HSE06": 0.16, "r²SCAN": 0.215, "TASK": 0.245, "LAK": 0.217}, {"member": "La", "note": "Some starts went lower by distorting the host throughout the cell, and those forms weren't taken.", "HSE06": 0.167, "r²SCAN": 0.223, "TASK": 0.252, "LAK": 0.226}], "agreement": {"margin": 0.01, "all methods": {"on_each_member's_sign": {"agree": 2, "disagree": 0}, "on_each_pair's_order": {"agree": 0, "disagree": 0, "too_close_to_tell": 1}}, "r²SCAN against HSE06": {"on_each_member's_sign": {"agree": 2, "disagree": 0}, "on_each_pair's_order": {"agree": 0, "disagree": 0, "too_close_to_tell": 1}, "mean_difference": 0.0555, "mean_absolute_difference_as_percent_of_the_mean_size": 33.9, "mean_absolute_difference_in_changes_between_members_as_percent_of_their_mean_size": null}, "TASK against HSE06": {"on_each_member's_sign": {"agree": 2, "disagree": 0}, "on_each_pair's_order": {"agree": 0, "disagree": 0, "too_close_to_tell": 1}, "mean_difference": 0.085, "mean_absolute_difference_as_percent_of_the_mean_size": 52.0, "mean_absolute_difference_in_changes_between_members_as_percent_of_their_mean_size": null}, "LAK against HSE06": {"on_each_member's_sign": {"agree": 2, "disagree": 0}, "on_each_pair's_order": {"agree": 0, "disagree": 0, "too_close_to_tell": 1}, "mean_difference": 0.058, "mean_absolute_difference_as_percent_of_the_mean_size": 35.5, "mean_absolute_difference_in_changes_between_members_as_percent_of_their_mean_size": null}}}, {"quantity": "the Fermi level's depth into the conduction band, in eV", "methods_and_checks": ["Plane-wave PAW calculations in VASP 6.6.1 (our patched build) of ordered supercells with the undoped lattice, on r²SCAN's structures (with rVV10 in a layered host), with no spin–orbit coupling. Our own script unfolds their bands onto the host's. The rise of the absorption edge, or of the Fermi level over the valence edge, missed our check: for 10 donors in oxides and GaN, HSE06's was always above the measured one, by a median of 0.24 eV, or 82%, and the meta-GGAs' by 0.23 to 0.29 eV. It had the right order in 39 of the 41 pairs of one lab's samples that differ by over 0.05 eV. Between two shapes of cell, for 120 donors and acceptors in r²SCAN, the dopant's effect on the Fermi level differed by a median of 0.006 eV (2% of its depth), and for one in ten by over 0.04 eV (9%). Its effect on the mass differed by under 4% of the mass for nine in ten."], "members": [{"member": "Y", "note": "Some starts went lower by distorting the host throughout the cell, and those forms weren't taken.", "HSE06": 0.267, "r²SCAN": 0.23, "TASK": 0.212, "LAK": 0.225}, {"member": "La", "note": "Some starts went lower by distorting the host throughout the cell, and those forms weren't taken.", "HSE06": 0.257, "r²SCAN": 0.219, "TASK": 0.201, "LAK": 0.213}], "agreement": {"margin": 0.03, "all methods": {"on_each_member's_sign": {"agree": 2, "disagree": 0}, "on_each_pair's_order": {"agree": 0, "disagree": 0, "too_close_to_tell": 1}}, "r²SCAN against HSE06": {"on_each_member's_sign": {"agree": 2, "disagree": 0}, "on_each_pair's_order": {"agree": 0, "disagree": 0, "too_close_to_tell": 1}, "mean_difference": -0.0375, "mean_absolute_difference_as_percent_of_the_mean_size": 14.3, "mean_absolute_difference_in_changes_between_members_as_percent_of_their_mean_size": null}, "TASK against HSE06": {"on_each_member's_sign": {"agree": 2, "disagree": 0}, "on_each_pair's_order": {"agree": 0, "disagree": 0, "too_close_to_tell": 1}, "mean_difference": -0.0555, "mean_absolute_difference_as_percent_of_the_mean_size": 21.2, "mean_absolute_difference_in_changes_between_members_as_percent_of_their_mean_size": null}, "LAK against HSE06": {"on_each_member's_sign": {"agree": 2, "disagree": 0}, "on_each_pair's_order": {"agree": 0, "disagree": 0, "too_close_to_tell": 1}, "mean_difference": -0.043, "mean_absolute_difference_as_percent_of_the_mean_size": 16.4, "mean_absolute_difference_in_changes_between_members_as_percent_of_their_mean_size": null}}}, {"quantity": "the electrons' optical mass, in free electron masses", "methods_and_checks": ["Plane-wave PAW calculations in VASP 6.6.1 (our patched build) of ordered supercells with the undoped lattice, on r²SCAN's structures (with rVV10 in a layered host), with no spin–orbit coupling. Our own script unfolds their bands onto the host's. The masses missed our check against measured plasma energies: for 10 pairs of host and dopant, HSE06's median error was 32%, and the meta-GGAs' 19 to 34%. In HSE06, Mo in In₂O₃ got no mass, and counts as a miss. P in Ge was within 1%, Sn in In₂O₃ about 10% too light, C in GaAs 45% too heavy, and Nb in SrTiO₃ 65% too light. Two labs' masses for Al in ZnO themselves differ by a factor of 1.8. Between two shapes of cell, for 120 donors and acceptors in r²SCAN, the dopant's effect on the Fermi level differed by a median of 0.006 eV (2% of its depth), and for one in ten by over 0.04 eV (9%). Its effect on the mass differed by under 4% of the mass for nine in ten."], "members": [{"member": "Y", "note": "Some starts went lower by distorting the host throughout the cell, and those forms weren't taken.", "HSE06": 0.734, "r²SCAN": 0.814, "TASK": 0.836, "LAK": 0.848}, {"member": "La", "note": "Some starts went lower by distorting the host throughout the cell, and those forms weren't taken.", "HSE06": 0.729, "r²SCAN": 0.81, "TASK": 0.833, "LAK": 0.844}], "agreement": {"margin": 0.06, "all methods": {"on_each_member's_sign": {"agree": 2, "disagree": 0}, "on_each_pair's_order": {"agree": 0, "disagree": 0, "too_close_to_tell": 1}}, "r²SCAN against HSE06": {"on_each_member's_sign": {"agree": 2, "disagree": 0}, "on_each_pair's_order": {"agree": 0, "disagree": 0, "too_close_to_tell": 1}, "mean_difference": 0.0805, "mean_absolute_difference_as_percent_of_the_mean_size": 11.0, "mean_absolute_difference_in_changes_between_members_as_percent_of_their_mean_size": null}, "TASK against HSE06": {"on_each_member's_sign": {"agree": 2, "disagree": 0}, "on_each_pair's_order": {"agree": 0, "disagree": 0, "too_close_to_tell": 1}, "mean_difference": 0.103, "mean_absolute_difference_as_percent_of_the_mean_size": 14.1, "mean_absolute_difference_in_changes_between_members_as_percent_of_their_mean_size": null}, "LAK against HSE06": {"on_each_member's_sign": {"agree": 2, "disagree": 0}, "on_each_pair's_order": {"agree": 0, "disagree": 0, "too_close_to_tell": 1}, "mean_difference": 0.114, "mean_absolute_difference_as_percent_of_the_mean_size": 15.7, "mean_absolute_difference_in_changes_between_members_as_percent_of_their_mean_size": null}}}, {"quantity": "the electrons' optical mass over that of the undoped host's rigid bands with as many, less one, in %", "methods_and_checks": ["Plane-wave PAW calculations in VASP 6.6.1 (our patched build) of ordered supercells with the undoped lattice, on r²SCAN's structures (with rVV10 in a layered host), with no spin–orbit coupling. Our own script unfolds their bands onto the host's. Between two shapes of cell, for 120 donors and acceptors in r²SCAN, the dopant's effect on the Fermi level differed by a median of 0.006 eV (2% of its depth), and for one in ten by over 0.04 eV (9%). Its effect on the mass differed by under 4% of the mass for nine in ten."], "members": [{"member": "Y", "note": "Some starts went lower by distorting the host throughout the cell, and those forms weren't taken.", "HSE06": 1.0, "r²SCAN": 4.0, "TASK": 4.0, "LAK": 4.0}, {"member": "La", "note": "Some starts went lower by distorting the host throughout the cell, and those forms weren't taken.", "HSE06": 0.0, "r²SCAN": 4.0, "TASK": 4.0, "LAK": 3.0}], "agreement": {"margin": 8.0, "all methods": {"on_each_member's_sign": {"agree": 0, "disagree": 0, "too_close_to_tell": 2}, "on_each_pair's_order": {"agree": 0, "disagree": 0, "too_close_to_tell": 1}}, "r²SCAN against HSE06": {"on_each_member's_sign": {"agree": 0, "disagree": 0, "too_close_to_tell": 2}, "on_each_pair's_order": {"agree": 0, "disagree": 0, "too_close_to_tell": 1}, "mean_difference": 3.5, "mean_absolute_difference_as_percent_of_the_mean_size": null, "mean_absolute_difference_in_changes_between_members_as_percent_of_their_mean_size": null}, "TASK against HSE06": {"on_each_member's_sign": {"agree": 0, "disagree": 0, "too_close_to_tell": 2}, "on_each_pair's_order": {"agree": 0, "disagree": 0, "too_close_to_tell": 1}, "mean_difference": 3.5, "mean_absolute_difference_as_percent_of_the_mean_size": null, "mean_absolute_difference_in_changes_between_members_as_percent_of_their_mean_size": null}, "LAK against HSE06": {"on_each_member's_sign": {"agree": 0, "disagree": 0, "too_close_to_tell": 2}, "on_each_pair's_order": {"agree": 0, "disagree": 0, "too_close_to_tell": 1}, "mean_difference": 3.0, "mean_absolute_difference_as_percent_of_the_mean_size": null, "mean_absolute_difference_in_changes_between_members_as_percent_of_their_mean_size": null}}}, {"quantity": "the lattice's mean linear strain over the dopants' density, in Å³", "methods_and_checks": ["r²SCAN in VASP 6.6.1 (our patched build): the stress of an ordered supercell, relaxed at the undoped lattice, over the host's stiffness. Against measured lattices, for 17 dopants in Si, Ge, diamond, GaAs, GaSb and two oxides, the median error in the strain over the dopants' density was 0.25 Å³, or 9%, with every sign right, which passed our check. In those oxides, Nb's in SrTiO₃ was 1% too large, and Sn's in In₂O₃ 37% too small. It has no layered host."], "members": [{"member": "Y", "note": "Some starts went lower by distorting the host throughout the cell, and those forms weren't taken.", "r²SCAN": -0.8}, {"member": "La", "note": "Some starts went lower by distorting the host throughout the cell, and those forms weren't taken.", "r²SCAN": 0.43}]}]}